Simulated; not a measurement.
{"formula": "K6U5O15(AsO4)2", "space_group": "P2_1/c", "property": "spin–orbit splittings at the band edges", "method": {"name": "r²SCAN with spin–orbit coupling", "program": "dft", "known_error": "In our tests on 11 semiconductors with no atom heavier than tellurium, r²SCAN's split-off energies were typically 5% under the measured ones (in Carrier and Wei, arXiv:cond-mat/0403409), while its gaps are usually too narrow, and its spin splittings have had only one test against measurement (Sakano et al., arXiv:1205.3005)."}, "notes": ["The bands, and so the gap, were made self-consistent with spin–orbit coupling, with no atom moved.", "The crystal has an inversion, which with time reversal keeps every level twofold, so no band's spins are split.", "Coordinates of k are in the reciprocal axes of the conventional cell.", "The remaining notes are on the crystal's structure and ground state.", "Where empty 5f levels set the gap, that in r²SCAN can be far narrower than a hybrid functional's, and we haven't tested it against measurement.", "With spin–orbit coupling a gap in r²SCAN is usually too narrow, so it needn't be nearer the real one than the gap without."], "caution": "The crystal's structure or ground state is in some doubt; see the notes after the results.", "structure": {"cell": {"a": 6.891, "b": 24.806, "c": 7.148, "beta": 98.89}, "sites": [["K", "4e", 0.2424, 0.2121, 0.697], ["K", "4e", 0.37, 0.1152, 0.2312], ["K", "4e", 0.4552, 0.0405, 0.7345], ["U", "2a", 0, 0, 0], ["U", "4e", 0.0935, 0.5814, 0.016], ["U", "4e", 0.1544, 0.644, 0.5304], ["As", "4e", 0.2865, 0.705, 0.0469], ["O", "2c", 0, 0, 0.5], ["O", "4e", 0.0634, 0.5721, 0.3278], ["O", "4e", 0.1021, 0.5685, 0.7007], ["O", "4e", 0.1061, 0.16, 0.9916], ["O", "4e", 0.161, 0.1074, 0.5337], ["O", "4e", 0.1577, 0.7377, 0.5295], ["O", "4e", 0.1934, 0.6652, 0.8571], ["O", "4e", 0.209, 0.6634, 0.2127], ["O", "4e", 0.2593, 0.022, 0.025], ["O", "4e", 0.3531, 0.5586, 0.0638], ["O", "4e", 0.4186, 0.6313, 0.5674], ["O", "4e", 0.472, 0.2121, 0.4213]], "relaxed_in": "r²SCAN", "starting_structure": "a measured one from the Crystallography Open Database"}, "values": {"r²SCAN_gap_without_the_coupling_eV": 2.13, "r²SCAN_gap_with_the_coupling_eV": 1.75, "valence_top_at": "Γ", "conduction_bottom_at": "near k = (0.25, 0, 0.42)", "valence_spin_splitting_meV": 0, "valence_spin_splitting_coefficient_α_eV_Å": 0, "conduction_spin_splitting_meV": 0, "conduction_spin_splitting_coefficient_α_eV_Å": 0}, "ground_state": {"method": "r²SCAN", "program": "dft", "energy_above_hull_meV_per_atom": 0, "magnetic_order": "none"}, "notes_on_the_results": {"notes": ["Without the coupling, neither edge is a threefold level that lies clear of the other bands, so no split-off energy is given.", "The remaining notes are on the crystal's structure and ground state.", "The ground state's band edges weren't searched for again with spin–orbit coupling, so its gap with that may be too wide."]}, "run_times": {"this_property": ["r²SCAN+SOC single point with band energies (72 atoms, 12 k-points, with a search for the band edges over many further k-points): 4.8 min on 16 vCPUs (Intel Xeon)."]}}